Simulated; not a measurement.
{"series": "one dangling bond's passivants (at H158, a dangling bond on Si, backed by three C) in a stack of Al₂O₃ on 4H-SiC(0001), by the passivant", "what_changes": "the passivant", "about": "These values are gathered from the members' own records, and the series may have further members that aren't given here. A pair of members is compared in the methods that have both. The methods disagree on it if two put it in opposite orders, each by more than any stated margin, and it's otherwise too close to tell if one is within that margin. Signs are counted likewise. A percentage is null where the mean size is within the margin. Agreement between methods doesn't show that they're right.", "quantities": [{"quantity": "the binding energy against the free atoms or radicals, in eV, with the Fermi level at mid-gap in 4H-SiC", "methods_and_checks": ["Plane-wave PAW DFT, with waves that fade out about a cutoff of 510 eV and end at 561, the one k-point (¼, ¼, ¼) and 0.01 eV of Gaussian smearing. The meta-GGA r²SCAN and the screened hybrid HSE06 each relaxed all the atoms, at a fixed lattice. The learned potential PET-MAD proposed the forms. Each defect is in its lowest held charge, and a group such as OH is whole unless a note says otherwise. A layer's band edges are calculated apart, in the same functional on a k-mesh, and lined up by the potential at its inner atoms. They are the bulk material's, and lack a thin layer's confinement, though a monolayer's are those of the lone sheet. A crystal's have r²SCAN's shift from spin–orbit coupling, which nothing else has, and a glass's lie in the tails of its bands. Against 10 measured activation energies of H₂'s reaction with dangling bonds and of the H's loss, with zero-point terms, HSE06 was 0.35 eV off on average (16% of their size). That missed our marks, but beat predicting no change between like cases. The others' mean misses were: HISS 0.36 eV (17%), r²SCAN 0.39 eV (18%). At the Si and Ge of a channel, its barriers counted from H₂ in the gas were on average 0.33 eV too low (21%), and its energies to free an H atom 0.48 eV too high (18%). Some of the measured barriers count from H₂ dissolved in the oxide, which could move that first error by 0.1 eV (6%) either way. Those are all in Si, SiGe, SiC or SiO₂, and no other material's, passivant's or step's energy was checked. r²SCAN's anharmonic X–H stretches were on average 2.6% from 12 measured ones, some of them on free surfaces. That failed our check, as it did no better between like cases than predicting no change. Against 10 measured levels of dangling bonds at Si and SiC under SiO₂, HSE06 was 0.58 eV off on average (28% of the gap). That failed our check, as it did no better between like cases than predicting no change. On Si its +1/0 levels were on average 0.31 eV too low (28%), and its 0/−1 levels 0.13 eV too high (12%). On SiC those of a C adatom over a second-layer C, which may not be the measured centre, were 2.01 eV too high (62%). On the hollow site, which was tried afterwards, its +1/0 level was 0.43 eV too low (13%), and its 0/−1 level 0.92 eV too high (28%). Against 46 measured levels of main-group defects in bulk crystals, placed in the middle of such stacks' channels, HSE06 gave a value for 43, and was 0.13 eV off on average (7% of the gap). That missed our marks, but beat predicting no change between like cases. Against 24 measured levels of transition metals placed likewise, HSE06 was 0.18 eV off on average (13% of the gap). That passed our check. Against 9 measured levels in insulators, which are less surely assigned, HSE06 gave a value for 7, and was 0.54 eV off on average (8% of the insulator's calculated gap), mostly too low. That missed our marks, but beat predicting no change between like cases. Against 36 measured valence offsets at insulators, HSE06 was 0.73 eV off on average (36% of their size), mostly too low. That missed our marks, but beat predicting no change between like cases. HSE06's isotropic hyperfine couplings were a median of 22% from 9 measured ones. That missed our marks, but beat predicting no change between like cases. For Al₂O₃ on 4H-SiC(0001), the HSE06 barrier for holes from 4H-SiC into amorphous Al₂O₃, at its (0001) face, is 0.25 eV (14%) under one laboratory's measurement. For Al₂O₃ on 4H-SiC(0001), the HSE06 barrier for electrons from 4H-SiC into amorphous Al₂O₃, at its (0001) face, is 0.89 eV (57%) under one laboratory's measurement. On Al₂O₃ on 4H-SiC(0001): The disorder of so small a cell leaves a built-in field of about 0.9 V/nm in the film, in HSE06, which shifts its levels with depth."], "members": [{"member": "Cl", "note": "At mid-gap HSE06 has the charge +1 when bare, and 0 with the passivant. The stack was built round an H atom at this site, so a larger passivant may have less room than one that was there as the insulator grew. In HSE06 the passivant isn't only a cap, as it also bonds to other atoms: in charge 0, Al274. Such a charge's energies aren't those of one bond.", "HSE06": 4.16, "HISS": 4.21, "r²SCAN": 4.41}, {"member": "F", "note": "At mid-gap HSE06 has the charge +1 when bare, and 0 with the passivant. The stack was built round an H atom at this site, so a larger passivant may have less room than one that was there as the insulator grew.", "HSE06": 6.46, "HISS": 6.56, "r²SCAN": 6.74}, {"member": "H", "note": "At mid-gap HSE06 has the charge +1 when bare, and 0 with the passivant.", "HSE06": 3.81, "HISS": 3.83, "r²SCAN": 3.93}, {"member": "OH", "note": "At mid-gap HSE06 has the charge +1 when bare, and 0 with the passivant. The stack was built round an H atom at this site, so a larger passivant may have less room than one that was there as the insulator grew.", "HSE06": 5.65, "HISS": 5.73, "r²SCAN": 5.9}], "agreement": {"margin": 0.05, "all methods": {"on_each_member's_sign": {"agree": 4, "disagree": 0}, "on_each_pair's_order": {"agree": 6, "disagree": 0}}, "HISS against HSE06": {"on_each_member's_sign": {"agree": 4, "disagree": 0}, "on_each_pair's_order": {"agree": 6, "disagree": 0}, "mean_difference": 0.0625, "mean_absolute_difference_as_percent_of_the_mean_size": 1.2, "mean_absolute_difference_in_changes_between_members_as_percent_of_their_mean_size": 2.9}, "r²SCAN against HSE06": {"on_each_member's_sign": {"agree": 4, "disagree": 0}, "on_each_pair's_order": {"agree": 6, "disagree": 0}, "mean_difference": 0.225, "mean_absolute_difference_as_percent_of_the_mean_size": 4.5, "mean_absolute_difference_in_changes_between_members_as_percent_of_their_mean_size": 5.1}}}, {"quantity": "the energy that passivation takes up, in eV, with atoms exchanged with their elements and the Fermi level at mid-gap in 4H-SiC", "methods_and_checks": ["Plane-wave PAW DFT, with waves that fade out about a cutoff of 510 eV and end at 561, the one k-point (¼, ¼, ¼) and 0.01 eV of Gaussian smearing. The meta-GGA r²SCAN and the screened hybrid HSE06 each relaxed all the atoms, at a fixed lattice. The learned potential PET-MAD proposed the forms. Each defect is in its lowest held charge, and a group such as OH is whole unless a note says otherwise. A layer's band edges are calculated apart, in the same functional on a k-mesh, and lined up by the potential at its inner atoms. They are the bulk material's, and lack a thin layer's confinement, though a monolayer's are those of the lone sheet. A crystal's have r²SCAN's shift from spin–orbit coupling, which nothing else has, and a glass's lie in the tails of its bands. Against 10 measured activation energies of H₂'s reaction with dangling bonds and of the H's loss, with zero-point terms, HSE06 was 0.35 eV off on average (16% of their size). That missed our marks, but beat predicting no change between like cases. The others' mean misses were: HISS 0.36 eV (17%), r²SCAN 0.39 eV (18%). At the Si and Ge of a channel, its barriers counted from H₂ in the gas were on average 0.33 eV too low (21%), and its energies to free an H atom 0.48 eV too high (18%). Some of the measured barriers count from H₂ dissolved in the oxide, which could move that first error by 0.1 eV (6%) either way. Those are all in Si, SiGe, SiC or SiO₂, and no other material's, passivant's or step's energy was checked. r²SCAN's anharmonic X–H stretches were on average 2.6% from 12 measured ones, some of them on free surfaces. That failed our check, as it did no better between like cases than predicting no change. Against 10 measured levels of dangling bonds at Si and SiC under SiO₂, HSE06 was 0.58 eV off on average (28% of the gap). That failed our check, as it did no better between like cases than predicting no change. On Si its +1/0 levels were on average 0.31 eV too low (28%), and its 0/−1 levels 0.13 eV too high (12%). On SiC those of a C adatom over a second-layer C, which may not be the measured centre, were 2.01 eV too high (62%). On the hollow site, which was tried afterwards, its +1/0 level was 0.43 eV too low (13%), and its 0/−1 level 0.92 eV too high (28%). Against 46 measured levels of main-group defects in bulk crystals, placed in the middle of such stacks' channels, HSE06 gave a value for 43, and was 0.13 eV off on average (7% of the gap). That missed our marks, but beat predicting no change between like cases. Against 24 measured levels of transition metals placed likewise, HSE06 was 0.18 eV off on average (13% of the gap). That passed our check. Against 9 measured levels in insulators, which are less surely assigned, HSE06 gave a value for 7, and was 0.54 eV off on average (8% of the insulator's calculated gap), mostly too low. That missed our marks, but beat predicting no change between like cases. Against 36 measured valence offsets at insulators, HSE06 was 0.73 eV off on average (36% of their size), mostly too low. That missed our marks, but beat predicting no change between like cases. HSE06's isotropic hyperfine couplings were a median of 22% from 9 measured ones. That missed our marks, but beat predicting no change between like cases. For Al₂O₃ on 4H-SiC(0001), the HSE06 barrier for holes from 4H-SiC into amorphous Al₂O₃, at its (0001) face, is 0.25 eV (14%) under one laboratory's measurement. For Al₂O₃ on 4H-SiC(0001), the HSE06 barrier for electrons from 4H-SiC into amorphous Al₂O₃, at its (0001) face, is 0.89 eV (57%) under one laboratory's measurement. On Al₂O₃ on 4H-SiC(0001): The disorder of so small a cell leaves a built-in field of about 0.9 V/nm in the film, in HSE06, which shifts its levels with depth."], "members": [{"member": "Cl", "note": "At mid-gap HSE06 has the charge +1 when bare, and 0 with the passivant. The stack was built round an H atom at this site, so a larger passivant may have less room than one that was there as the insulator grew. In HSE06 the passivant isn't only a cap, as it also bonds to other atoms: in charge 0, Al274. Such a charge's energies aren't those of one bond.", "HSE06": -2.85, "HISS": -3.0, "r²SCAN": -3.12}, {"member": "F", "note": "At mid-gap HSE06 has the charge +1 when bare, and 0 with the passivant. The stack was built round an H atom at this site, so a larger passivant may have less room than one that was there as the insulator grew.", "HSE06": -5.68, "HISS": -5.91, "r²SCAN": -5.88}, {"member": "H", "note": "At mid-gap HSE06 has the charge +1 when bare, and 0 with the passivant.", "HSE06": -1.55, "HISS": -1.57, "r²SCAN": -1.59}, {"member": "N in place of the Si", "note": "At mid-gap HSE06 has the charge +1 when bare, and 0 with the passivant. With the passivant: In r²SCAN charge −2 lies 0.12 eV lower, by its relaxation alone, once the defect has moved to a site nearby, which isn't counted here.", "HSE06": 2.96, "HISS": 3.33, "r²SCAN": 2.95}, {"member": "OH", "note": "At mid-gap HSE06 has the charge +1 when bare, and 0 with the passivant. The stack was built round an H atom at this site, so a larger passivant may have less room than one that was there as the insulator grew.", "HSE06": -5.27, "HISS": -5.5, "r²SCAN": -5.45}], "agreement": {"margin": 0.05, "all methods": {"on_each_member's_sign": {"agree": 5, "disagree": 0}, "on_each_pair's_order": {"agree": 10, "disagree": 0}}, "HISS against HSE06": {"on_each_member's_sign": {"agree": 5, "disagree": 0}, "on_each_pair's_order": {"agree": 10, "disagree": 0}, "mean_difference": -0.052, "mean_absolute_difference_as_percent_of_the_mean_size": 5.5, "mean_absolute_difference_in_changes_between_members_as_percent_of_their_mean_size": 6.7}, "r²SCAN against HSE06": {"on_each_member's_sign": {"agree": 5, "disagree": 0}, "on_each_pair's_order": {"agree": 10, "disagree": 0}, "mean_difference": -0.14, "mean_absolute_difference_as_percent_of_the_mean_size": 3.8, "mean_absolute_difference_in_changes_between_members_as_percent_of_their_mean_size": 3.2}}}]}